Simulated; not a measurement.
{"formula": "CdSe", "space_group": "F-43m", "property": "stiffness", "units": {"bulk modulus": "GPa", "isotropic shear modulus": "GPa", "isotropic Young's modulus": "GPa", "elastic constant C₁₁": "GPa", "elastic constant C₁₂": "GPa", "elastic constant C₁₃": "GPa", "elastic constant C₃₃": "GPa", "elastic constant C₄₄": "GPa", "elastic constant C₆₆": "GPa"}, "notes": ["The starting structure is a calculated one from the Materials Project, with 2 atoms in the primitive cell.", "A method without structure_from relaxed the crystal itself. Its time sums all of its runs on this crystal, with any search of magnetic orders. A method with structure_from starts from that ground state, whose runs its time leaves out, and so does one with relaxed_again_from, which then relaxes the crystal by its own method. Runs on elements and free atoms, which many crystals share, are mostly left out too. Machines differ, so like runs' times can differ severalfold. K-points are counted before symmetry."], "calculated": {"the local density approximation": [{"method": "LDA", "program": "our DFT code", "structure_from": "LDA", "calculation": "small strains", "values": {"bulk modulus": 58.0, "isotropic shear modulus": 16.4, "isotropic Young's modulus": 45.1, "isotropic Poisson's ratio": 0.371, "elastic constant C₁₁": 70.4, "elastic constant C₁₂": 51.8, "elastic constant C₁₃": 51.8, "elastic constant C₃₃": 70.4, "elastic constant C₄₄": 24.1, "elastic constant C₆₆": 24.1}, "vCPU_hours": 0.14, "longest_run": "Our DFT code, LDA relaxation in a fixed cell for the elastic constants (2 atoms, 19×19×19 k-mesh, 3 steps): 20 s on 16 vCPUs (Intel Xeon)"}], "GGAs": [{"method": "AM05", "program": "VASP 6.6.1", "structure_from": "AM05", "calculation": "small strains", "values": {"bulk modulus": 49.2, "isotropic shear modulus": 16.4, "isotropic Young's modulus": 44.3, "isotropic Poisson's ratio": 0.35, "elastic constant C₁₁": 61.9, "elastic constant C₁₂": 42.8, "elastic constant C₁₃": 42.8, "elastic constant C₃₃": 61.9, "elastic constant C₄₄": 23.6, "elastic constant C₆₆": 23.6}}, {"method": "BLYP", "program": "our DFT code", "structure_from": "BLYP", "calculation": "small strains", "values": {"bulk modulus": 38.3, "isotropic shear modulus": 15.2, "isotropic Young's modulus": 40.2, "isotropic Poisson's ratio": 0.325, "elastic constant C₁₁": 50.5, "elastic constant C₁₂": 32.1, "elastic constant C₁₃": 32.1, "elastic constant C₃₃": 50.5, "elastic constant C₄₄": 21.3, "elastic constant C₆₆": 21.3}, "vCPU_hours": 0.13, "longest_run": "Our DFT code, BLYP relaxation in a fixed cell for the elastic constants (2 atoms, 18×18×18 k-mesh, 3 steps): 17 s on 16 vCPUs (AMD EPYC)"}, {"method": "PBE", "program": "our DFT code", "structure_from": "PBE", "calculation": "small strains", "values": {"bulk modulus": 44.8, "isotropic shear modulus": 15.1, "isotropic Young's modulus": 40.7, "isotropic Poisson's ratio": 0.349, "elastic constant C₁₁": 56.4, "elastic constant C₁₂": 38.9, "elastic constant C₁₃": 38.9, "elastic constant C₃₃": 56.4, "elastic constant C₄₄": 21.7, "elastic constant C₆₆": 21.7}, "vCPU_hours": 0.18, "longest_run": "Our DFT code, PBE relaxation in a fixed cell for the elastic constants (2 atoms, 19×19×19 k-mesh, 3 steps): 24 s on 16 vCPUs (Intel Xeon)"}, {"method": "PBEsol", "program": "our DFT code", "structure_from": "PBEsol", "calculation": "small strains", "values": {"bulk modulus": 52.1, "isotropic shear modulus": 15.4, "isotropic Young's modulus": 42.1, "isotropic Poisson's ratio": 0.365, "elastic constant C₁₁": 63.8, "elastic constant C₁₂": 46.2, "elastic constant C₁₃": 46.2, "elastic constant C₃₃": 63.8, "elastic constant C₄₄": 22.5, "elastic constant C₆₆": 22.5}, "vCPU_hours": 0.19, "longest_run": "Our DFT code, PBEsol relaxation in a fixed cell for the elastic constants (2 atoms, 19×19×19 k-mesh, 3 steps): 27 s on 16 vCPUs (Intel Xeon)"}, {"method": "revPBE", "program": "our DFT code", "structure_from": "revPBE", "calculation": "small strains", "values": {"bulk modulus": 40.4, "isotropic shear modulus": 14.9, "isotropic Young's modulus": 39.9, "isotropic Poisson's ratio": 0.335, "elastic constant C₁₁": 52.2, "elastic constant C₁₂": 34.5, "elastic constant C₁₃": 34.5, "elastic constant C₃₃": 52.2, "elastic constant C₄₄": 21.2, "elastic constant C₆₆": 21.2}, "vCPU_hours": 0.02, "longest_run": "Our DFT code, revPBE relaxation in a fixed cell for the elastic constants (2 atoms, 1,024 k-points, 3 steps): 9 s on 4 vCPUs (AMD EPYC)"}, {"method": "RPBE", "program": "our DFT code", "structure_from": "RPBE", "calculation": "small strains", "values": {"bulk modulus": 39.0, "isotropic shear modulus": 14.9, "isotropic Young's modulus": 39.6, "isotropic Poisson's ratio": 0.331, "elastic constant C₁₁": 50.8, "elastic constant C₁₂": 33.1, "elastic constant C₁₃": 33.1, "elastic constant C₃₃": 50.8, "elastic constant C₄₄": 21.0, "elastic constant C₆₆": 21.0}, "vCPU_hours": 0.021, "longest_run": "Our DFT code, RPBE relaxation in a fixed cell for the elastic constants (2 atoms, 1,024 k-points, 3 steps): 10 s on 4 vCPUs (AMD EPYC)"}], "GGAs with dispersion forces": [{"method": "BEEF-vdW", "program": "VASP 6.6.1", "structure_from": "BEEF-vdW", "calculation": "small strains", "values": {"bulk modulus": 41.3, "isotropic shear modulus": 13.8, "isotropic Young's modulus": 37.2, "isotropic Poisson's ratio": 0.35, "elastic constant C₁₁": 52.0, "elastic constant C₁₂": 35.9, "elastic constant C₁₃": 35.9, "elastic constant C₃₃": 52.0, "elastic constant C₄₄": 19.8, "elastic constant C₆₆": 19.8}}, {"method": "optB86b-vdW", "program": "VASP 6.6.1", "structure_from": "optB86b-vdW", "calculation": "small strains", "values": {"bulk modulus": 48.9, "isotropic shear modulus": 13.8, "isotropic Young's modulus": 37.9, "isotropic Poisson's ratio": 0.371, "elastic constant C₁₁": 59.1, "elastic constant C₁₂": 43.9, "elastic constant C₁₃": 43.9, "elastic constant C₃₃": 59.1, "elastic constant C₄₄": 20.6, "elastic constant C₆₆": 20.6}}, {"method": "optB88-vdW", "program": "VASP 6.6.1", "structure_from": "optB88-vdW", "calculation": "small strains", "values": {"bulk modulus": 47.4, "isotropic shear modulus": 13.7, "isotropic Young's modulus": 37.4, "isotropic Poisson's ratio": 0.368, "elastic constant C₁₁": 57.5, "elastic constant C₁₂": 42.3, "elastic constant C₁₃": 42.3, "elastic constant C₃₃": 57.5, "elastic constant C₄₄": 20.2, "elastic constant C₆₆": 20.2}}, {"method": "PBE+D3", "program": "our DFT code", "structure_from": "PBE+D3", "calculation": "small strains", "values": {"bulk modulus": 50.1, "isotropic shear modulus": 13.8, "isotropic Young's modulus": 38.0, "isotropic Poisson's ratio": 0.374, "elastic constant C₁₁": 60.2, "elastic constant C₁₂": 45.1, "elastic constant C₁₃": 45.1, "elastic constant C₃₃": 60.2, "elastic constant C₄₄": 20.7, "elastic constant C₆₆": 20.7}, "vCPU_hours": 0.02, "longest_run": "Our DFT code, PBE+D3 relaxation in a fixed cell for the elastic constants (2 atoms, 1,024 k-points, 3 steps): 9 s on 4 vCPUs (AMD EPYC)"}, {"method": "rev-vdW-DF2", "program": "VASP 6.6.1", "structure_from": "rev-vdW-DF2", "calculation": "small strains", "values": {"bulk modulus": 48.0, "isotropic shear modulus": 14.0, "isotropic Young's modulus": 38.3, "isotropic Poisson's ratio": 0.367, "elastic constant C₁₁": 58.4, "elastic constant C₁₂": 42.8, "elastic constant C₁₃": 42.8, "elastic constant C₃₃": 58.4, "elastic constant C₄₄": 20.7, "elastic constant C₆₆": 20.7}}, {"method": "revPBE+D3", "program": "our DFT code", "structure_from": "revPBE+D3", "calculation": "small strains", "values": {"bulk modulus": 50.8, "isotropic shear modulus": 12.2, "isotropic Young's modulus": 34.0, "isotropic Poisson's ratio": 0.388, "elastic constant C₁₁": 59.3, "elastic constant C₁₂": 46.5, "elastic constant C₁₃": 46.5, "elastic constant C₃₃": 59.3, "elastic constant C₄₄": 18.9, "elastic constant C₆₆": 18.9}, "vCPU_hours": 0.02, "longest_run": "Our DFT code, revPBE+D3 relaxation in a fixed cell for the elastic constants (2 atoms, 1,024 k-points, 3 steps): 9 s on 4 vCPUs (AMD EPYC)"}, {"method": "rVV10", "program": "VASP 6.6.1", "structure_from": "rVV10", "calculation": "small strains", "values": {"bulk modulus": 46.2, "isotropic shear modulus": 13.1, "isotropic Young's modulus": 36.0, "isotropic Poisson's ratio": 0.37, "elastic constant C₁₁": 55.9, "elastic constant C₁₂": 41.4, "elastic constant C₁₃": 41.4, "elastic constant C₃₃": 55.9, "elastic constant C₄₄": 19.5, "elastic constant C₆₆": 19.5}}, {"method": "vdW-DF-cx", "program": "VASP 6.6.1", "structure_from": "vdW-DF-cx", "calculation": "small strains", "values": {"bulk modulus": 50.7, "isotropic shear modulus": 13.7, "isotropic Young's modulus": 37.7, "isotropic Poisson's ratio": 0.376, "elastic constant C₁₁": 60.8, "elastic constant C₁₂": 45.6, "elastic constant C₁₃": 45.6, "elastic constant C₃₃": 60.8, "elastic constant C₄₄": 20.3, "elastic constant C₆₆": 20.3}}, {"method": "vdW-DF2", "program": "VASP 6.6.1", "structure_from": "vdW-DF2", "calculation": "small strains", "values": {"bulk modulus": 37.7, "isotropic shear modulus": 12.6, "isotropic Young's modulus": 34.1, "isotropic Poisson's ratio": 0.349, "elastic constant C₁₁": 47.4, "elastic constant C₁₂": 32.9, "elastic constant C₁₃": 32.9, "elastic constant C₃₃": 47.4, "elastic constant C₄₄": 18.3, "elastic constant C₆₆": 18.3}}, {"method": "vdW-DF3-opt2", "program": "VASP 6.6.1", "structure_from": "vdW-DF3-opt2", "calculation": "small strains", "values": {"bulk modulus": 49.0, "isotropic shear modulus": 14.1, "isotropic Young's modulus": 38.6, "isotropic Poisson's ratio": 0.369, "elastic constant C₁₁": 59.4, "elastic constant C₁₂": 43.8, "elastic constant C₁₃": 43.8, "elastic constant C₃₃": 59.4, "elastic constant C₄₄": 20.9, "elastic constant C₆₆": 20.9}}], "meta-GGAs": [{"method": "LAK", "program": "VASP 6.6.1", "structure_from": "LAK", "calculation": "small strains", "values": {"bulk modulus": 49.1, "isotropic shear modulus": 14.9, "isotropic Young's modulus": 40.7, "isotropic Poisson's ratio": 0.362, "elastic constant C₁₁": 61.2, "elastic constant C₁₂": 43.1, "elastic constant C₁₃": 43.1, "elastic constant C₃₃": 61.2, "elastic constant C₄₄": 20.9, "elastic constant C₆₆": 20.9}}, {"method": "MS2", "program": "VASP 6.6.1", "structure_from": "MS2", "calculation": "small strains", "values": {"bulk modulus": 51.2, "isotropic shear modulus": 14.9, "isotropic Young's modulus": 40.8, "isotropic Poisson's ratio": 0.367, "elastic constant C₁₁": 62.6, "elastic constant C₁₂": 45.6, "elastic constant C₁₃": 45.6, "elastic constant C₃₃": 62.6, "elastic constant C₄₄": 21.7, "elastic constant C₆₆": 21.7}}, {"method": "OFR2", "program": "VASP 6.6.1", "structure_from": "OFR2", "calculation": "small strains", "values": {"bulk modulus": 52.6, "isotropic shear modulus": 14.6, "isotropic Young's modulus": 40.2, "isotropic Poisson's ratio": 0.373, "elastic constant C₁₁": 63.5, "elastic constant C₁₂": 47.1, "elastic constant C₁₃": 47.1, "elastic constant C₃₃": 63.5, "elastic constant C₄₄": 21.5, "elastic constant C₆₆": 21.5}}, {"method": "revTPSS", "program": "VASP 6.6.1", "structure_from": "revTPSS", "calculation": "small strains", "values": {"bulk modulus": 47.6, "isotropic shear modulus": 13.9, "isotropic Young's modulus": 38.1, "isotropic Poisson's ratio": 0.367, "elastic constant C₁₁": 58.0, "elastic constant C₁₂": 42.4, "elastic constant C₁₃": 42.4, "elastic constant C₃₃": 58.0, "elastic constant C₄₄": 20.5, "elastic constant C₆₆": 20.5}}, {"method": "r²SCAN", "program": "our DFT code", "structure_from": "r²SCAN", "calculation": "small strains", "values": {"bulk modulus": 51.4, "isotropic shear modulus": 15.3, "isotropic Young's modulus": 41.7, "isotropic Poisson's ratio": 0.365, "elastic constant C₁₁": 62.9, "elastic constant C₁₂": 45.7, "elastic constant C₁₃": 45.7, "elastic constant C₃₃": 62.9, "elastic constant C₄₄": 22.5, "elastic constant C₆₆": 22.5}, "vCPU_hours": 0.02, "longest_run": "Our DFT code, r²SCAN relaxation in a fixed cell for the elastic constants (2 atoms, 7×7×7 k-mesh, 3 steps): 9 s on 4 vCPUs (AMD EPYC)"}, {"method": "r²SCAN", "program": "VASP 6.6.1", "structure_from": "r²SCAN", "calculation": "small strains", "values": {"bulk modulus": 51.9, "isotropic shear modulus": 15.4, "isotropic Young's modulus": 41.9, "isotropic Poisson's ratio": 0.365, "elastic constant C₁₁": 63.4, "elastic constant C₁₂": 46.2, "elastic constant C₁₃": 46.2, "elastic constant C₃₃": 63.4, "elastic constant C₄₄": 22.6, "elastic constant C₆₆": 22.6}}, {"method": "r²SCAN+D3", "program": "our DFT code", "structure_from": "r²SCAN+D3", "calculation": "small strains", "values": {"bulk modulus": 53.8, "isotropic shear modulus": 14.8, "isotropic Young's modulus": 40.7, "isotropic Poisson's ratio": 0.374, "elastic constant C₁₁": 64.6, "elastic constant C₁₂": 48.4, "elastic constant C₁₃": 48.4, "elastic constant C₃₃": 64.6, "elastic constant C₄₄": 22.2, "elastic constant C₆₆": 22.2}, "vCPU_hours": 0.016, "longest_run": "Our DFT code, r²SCAN+D3 relaxation in a fixed cell for the elastic constants (2 atoms, 7×7×7 k-mesh, 3 steps): 7 s on 4 vCPUs (AMD EPYC)"}, {"method": "r²SCAN+D4", "program": "our DFT code", "structure_from": "r²SCAN+D4", "calculation": "small strains", "values": {"bulk modulus": 53.2, "isotropic shear modulus": 15.0, "isotropic Young's modulus": 41.0, "isotropic Poisson's ratio": 0.371, "elastic constant C₁₁": 64.2, "elastic constant C₁₂": 47.7, "elastic constant C₁₃": 47.7, "elastic constant C₃₃": 64.2, "elastic constant C₄₄": 22.3, "elastic constant C₆₆": 22.3}, "vCPU_hours": 0.02, "longest_run": "Our DFT code, r²SCAN+D4 relaxation in a fixed cell for the elastic constants (2 atoms, 7×7×7 k-mesh, 3 steps): 7 s on 4 vCPUs (AMD EPYC)"}, {"method": "r²SCAN+rVV10", "program": "our DFT code", "structure_from": "r²SCAN+rVV10", "calculation": "small strains", "values": {"bulk modulus": 54.1, "isotropic shear modulus": 14.4, "isotropic Young's modulus": 39.8, "isotropic Poisson's ratio": 0.377, "elastic constant C₁₁": 64.6, "elastic constant C₁₂": 48.8, "elastic constant C₁₃": 48.8, "elastic constant C₃₃": 64.6, "elastic constant C₄₄": 21.6, "elastic constant C₆₆": 21.6}, "vCPU_hours": 0.023, "longest_run": "Our DFT code, r²SCAN+rVV10 relaxation in a fixed cell for the elastic constants (2 atoms, 7×7×7 k-mesh, 3 steps): 11 s on 4 vCPUs (Intel Xeon)"}, {"method": "SCAN", "program": "VASP 6.6.1", "structure_from": "SCAN", "calculation": "small strains", "values": {"bulk modulus": 52.6, "isotropic shear modulus": 16.2, "isotropic Young's modulus": 44.0, "isotropic Poisson's ratio": 0.361, "elastic constant C₁₁": 64.7, "elastic constant C₁₂": 46.6, "elastic constant C₁₃": 46.6, "elastic constant C₃₃": 64.7, "elastic constant C₄₄": 23.8, "elastic constant C₆₆": 23.8}}], "hybrid functionals": [{"method": "B3LYP", "program": "our DFT code", "structure_from": "B3LYP", "calculation": "small strains in a hybrid", "notes": ["Our DFT code strained the relaxed crystal in B3LYP. Its stresses are corrected for a coarse k-mesh by runs of r²SCAN."], "values": {"bulk modulus": 45.0, "isotropic shear modulus": 17.0, "isotropic Young's modulus": 45.2, "isotropic Poisson's ratio": 0.333, "elastic constant C₁₁": 58.5, "elastic constant C₁₂": 38.3, "elastic constant C₁₃": 38.3, "elastic constant C₃₃": 58.5, "elastic constant C₄₄": 24.0, "elastic constant C₆₆": 24.0}, "vCPU_hours": 0.12, "longest_run": "Our DFT code, r²SCAN relaxation in a fixed cell for the elastic constants (2 atoms, 1,024 k-points, 3 steps): 13 s on 4 vCPUs (AMD EPYC)"}, {"method": "HSE06", "program": "our DFT code", "structure_from": "HSE06", "calculation": "small strains in HSE06", "notes": ["Our DFT code strained the relaxed crystal in HSE06. Its stresses are corrected for a coarse k-mesh by runs of r²SCAN."], "values": {"bulk modulus": 50.2, "isotropic shear modulus": 16.5, "isotropic Young's modulus": 44.7, "isotropic Poisson's ratio": 0.352, "elastic constant C₁₁": 63.1, "elastic constant C₁₂": 43.8, "elastic constant C₁₃": 43.8, "elastic constant C₃₃": 63.1, "elastic constant C₄₄": 23.8, "elastic constant C₆₆": 23.8}, "vCPU_hours": 0.12, "longest_run": "Our DFT code, HSE06 relaxation in a fixed cell for the elastic constants (2 atoms, 5×5×5 k-mesh, 2 steps): 13 s on 16 vCPUs (AMD EPYC)"}, {"method": "HSE06+D3", "program": "our DFT code", "structure_from": "HSE06+D3", "calculation": "small strains in HSE06", "notes": ["Our DFT code strained the relaxed crystal in HSE06+D3. Its stresses are corrected for a coarse k-mesh by runs of r²SCAN+rVV10."], "values": {"bulk modulus": 57.0, "isotropic shear modulus": 15.2, "isotropic Young's modulus": 42.0, "isotropic Poisson's ratio": 0.377, "elastic constant C₁₁": 68.1, "elastic constant C₁₂": 51.5, "elastic constant C₁₃": 51.5, "elastic constant C₃₃": 68.1, "elastic constant C₄₄": 22.8, "elastic constant C₆₆": 22.8}, "vCPU_hours": 0.091, "longest_run": "Our DFT code, r²SCAN+rVV10 single point for the elastic constants (2 atoms, 7×7×7 k-mesh): 7 s on 4 vCPUs (Intel Xeon 6975P-C)"}, {"method": "HSEsol", "program": "our DFT code", "structure_from": "HSEsol", "calculation": "small strains in a hybrid", "notes": ["Our DFT code strained the relaxed crystal in HSEsol. Its stresses are corrected for a coarse k-mesh by runs of r²SCAN."], "values": {"bulk modulus": 55.3, "isotropic shear modulus": 17.0, "isotropic Young's modulus": 46.2, "isotropic Poisson's ratio": 0.361, "elastic constant C₁₁": 68.3, "elastic constant C₁₂": 48.8, "elastic constant C₁₃": 48.8, "elastic constant C₃₃": 68.3, "elastic constant C₄₄": 24.6, "elastic constant C₆₆": 24.6}, "vCPU_hours": 0.29, "longest_run": "Our DFT code, HSEsol relaxation in a fixed cell for the elastic constants (2 atoms, 5×5×5 k-mesh, 2 steps): 44 s on 16 vCPUs (AMD EPYC)"}, {"method": "PBE0", "program": "our DFT code", "structure_from": "PBE0", "calculation": "small strains in a hybrid", "notes": ["Our DFT code strained the relaxed crystal in PBE0. Its stresses are corrected for a coarse k-mesh by runs of r²SCAN."], "values": {"bulk modulus": 51.2, "isotropic shear modulus": 16.6, "isotropic Young's modulus": 44.9, "isotropic Poisson's ratio": 0.354, "elastic constant C₁₁": 64.0, "elastic constant C₁₂": 44.8, "elastic constant C₁₃": 44.8, "elastic constant C₃₃": 64.0, "elastic constant C₄₄": 23.9, "elastic constant C₆₆": 23.9}, "vCPU_hours": 0.17, "longest_run": "Our DFT code, PBE0 relaxation in a fixed cell for the elastic constants (2 atoms, 5×5×5 k-mesh, 2 steps): 14 s on 16 vCPUs (AMD EPYC)"}, {"method": "r²SCAN0", "program": "our DFT code", "structure_from": "r²SCAN0", "calculation": "small strains in a hybrid", "notes": ["Our DFT code strained the relaxed crystal in r²SCAN0. Its stresses are corrected for a coarse k-mesh by runs of r²SCAN."], "values": {"bulk modulus": 54.5, "isotropic shear modulus": 16.5, "isotropic Young's modulus": 45.1, "isotropic Poisson's ratio": 0.362, "elastic constant C₁₁": 67.0, "elastic constant C₁₂": 48.2, "elastic constant C₁₃": 48.2, "elastic constant C₃₃": 67.0, "elastic constant C₄₄": 24.2, "elastic constant C₆₆": 24.2}, "vCPU_hours": 0.13, "longest_run": "Our DFT code, r²SCAN0 relaxation in a fixed cell for the elastic constants (2 atoms, 5×5×5 k-mesh, 2 steps): 13 s on 16 vCPUs (AMD EPYC)"}, {"method": "r²SCANh", "program": "our DFT code", "structure_from": "r²SCANh", "calculation": "small strains in a hybrid", "notes": ["Our DFT code strained the relaxed crystal in r²SCANh. Its stresses are corrected for a coarse k-mesh by runs of r²SCAN."], "values": {"bulk modulus": 52.7, "isotropic shear modulus": 15.7, "isotropic Young's modulus": 42.8, "isotropic Poisson's ratio": 0.365, "elastic constant C₁₁": 64.6, "elastic constant C₁₂": 46.8, "elastic constant C₁₃": 46.8, "elastic constant C₃₃": 64.6, "elastic constant C₄₄": 22.9, "elastic constant C₆₆": 22.9}, "vCPU_hours": 0.11, "longest_run": "Our DFT code, r²SCANh relaxation in a fixed cell for the elastic constants (2 atoms, 5×5×5 k-mesh, 1 step): 11 s on 16 vCPUs (AMD EPYC)"}]}}